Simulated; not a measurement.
{"formula": "Ba2Pa2O7", "space_group": "Imma", "property": "refractive index and optical absorption", "method": {"name": "r²SCAN by independent particles, moved to HSE06's gap, without excitons, local fields, phonons or spin–orbit coupling", "program": "dft", "known_error": "In our tests on 54 crystals with direct gaps over 1.2 eV, it missed the refractive index measured below the gap by 3% on average, while Abbe numbers were about a quarter too high, and absorption near the edge was often only half the measured."}, "notes": ["If p, d or f levels of Pa form a band edge, spin–orbit coupling mixes them, which can brighten a weak or forbidden transition, though not one that parity forbids, and can shrink the spread between polarisations. r²SCAN misplaces the f levels of Pa, so the transitions from or to them are unreliable.", "The onsets share the error of HSE06's gap. In our three tests on gaps that end in an empty f level, HSE06 without spin–orbit coupling lay 0 to 1.1 eV above the measured optical gap.", "The remaining notes are on the crystal's structure and ground state.", "Few compounds of Pa have been made, so a missing competing phase is likelier than usual.", "Where empty 5f levels set the gap, that in r²SCAN can be far narrower than a hybrid functional's, and we haven't tested it against measurement.", "With spin–orbit coupling a gap in r²SCAN is usually too narrow, so it needn't be nearer the real one than the gap without."], "caution": "Some of these results are doubtful; see the notes after them.", "structure": {"cell": {"a": 8.253, "b": 11.424, "c": 8.292}, "sites": [["Ba", "4a", 0, 0, 0], ["Ba", "4c", 0.25, 0.25, 0.25], ["Pa", "4b", 0, 0, 0.5], ["Pa", "4d", 0.25, 0.25, 0.75], ["O", "4e", 0, 0.25, 0.8381], ["O", "8h", 0, 0.0938, 0.2822], ["O", "16j", 0.2054, 0.1189, 0.5656]], "relaxed_in": "r²SCAN", "starting_structure": "a guess, made by putting other elements into another crystal's structure, and relaxing or resizing it with learned potentials"}, "values": {"refractive_index_at_long_wavelengths": 1.92, "electronic_permittivity": 3.69, "refractive_index_at_589_nm": 1.95, "refractive_index_at_589_nm_by_polarisation": {"along a": 1.94, "along b": 1.95, "along c": 1.97}, "birefringence_at_long_wavelengths": 0.022, "birefringence_at_589_nm": 0.024, "abbe_number": 41, "onset_of_direct_absorption_at_1_per_μm_eV": 5.39, "onset_above_band_gap_eV": 0.58, "onset_of_direct_absorption_at_10_per_μm_eV": 6.02, "direct_absorption_at_589_nm_per_μm": 0, "efficiency_of_an_ideal_solar_cell_0.5_μm_thick_by_direct_absorption_percent": 0.0}, "ground_state": {"method": "r²SCAN", "program": "dft", "energy_above_hull_meV_per_atom": 0, "magnetic_order": "none"}, "notes_on_the_results": {"notes": ["Every transition is moved up by 1.61 eV, which makes the least direct gap 5.02 eV, as in HSE06. The band gap in HSE06 is 4.81 eV, and without phonons nothing is absorbed between the two.", "The transition across r²SCAN's least direct gap, at Γ, is forbidden or nearly so: its Kane energy 2|p|²/m is under 0.01 eV. The first transition at that point whose mean Kane energy is 1 eV or more lies 1.72 eV higher.", "Direct absorption that is under 1 per μm, but can still matter in a thick piece, begins at the least direct gap of 5.02 eV.", "Some polarisation reaches 1 per μm at 5.37 eV, and at 5.61 eV all of them do, a spread of 0.24 eV. By axis, it is first reached at 5.47 eV along a, 5.37 eV along b and 5.37 eV along c. In between, the strongest absorption falls back to 0.88 per μm, at 5.46 eV.", "Up to 12 eV, the mean ε₂, smoothed by 0.1 eV, has peaks of 4.8 at 9.4 eV and 4.7 at 11.1 eV.", "Spin–orbit coupling, which is left out, narrows the least direct gap by 0.39 eV, and may move the onsets by as much."]}, "run_times": {"this_property": ["HSE06 single point with band energies (22 atoms, 16 k-points, bands at 5 k-points): 3.0 min on 16 vCPUs (Intel Xeon).", "r²SCAN single point with independent-particle optics (22 atoms, 48 k-points, 234 bands, k·p interpolation between the k-points): 3.3 min on 4 vCPUs (Intel Xeon).", "r²SCAN single point with independent-particle optics (22 atoms, 48 k-points, 1 k-point for the optics, 106 empty bands): 53 s on 4 vCPUs (Intel Xeon).", "Together these used 64 vCPU-minutes."]}}